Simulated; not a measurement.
{"film": "amorphous InGaZnO₄ of low density (5.53 g/cm³)", "atoms_in_a_cell": {"In": 24, "Ga": 24, "Zn": 24, "O": 96}, "method": "Plane-wave PAW calculations in our DFT code, on periodic amorphous cells of about 72 metal atoms, which a learned potential quenched and r²SCAN relaxed. The other methods are single points there, and the nuclei are at rest. DD-PBE0 has 1/ε∞ of exact exchange, and HISS is a double range-separated hybrid. DD-RSH-CAM has Thomas and Fermi's range here, counting the d shells, which isn't fitted to ε(q) as the published method's is. In the gaps that share is 0.292 and that range 1.27 Å⁻¹, while for ε∞ DD-PBE0's share is 1.11 over r²SCAN's ε∞ of the cell. The structures are from the one k-point (¼, ¼, ¼), and the levels and masses from a 2×2×2 mesh that includes Γ. Permittivities are by perturbation theory, with the field on a shifted 2×2×2 mesh. The middle of the smooth cutoff is at 540 eV, or 510 in the hybrids and 570 in TASK, and the ageing's trials were at 330.", "film's_making": "The film is modelled by 8 cubic, periodic and stoichiometric cells of 168 atoms, with no surface and no hydrogen of their own. A learned potential cooled each from a melt, at 10 K/ps from 1,900 to 700 K, in a swollen box that it then released, which left it less dense, with wider voids. r²SCAN relaxed the cells to zero pressure, though a cube keeps a shear stress of about 1 GPa, and aged them: it put a vacancy (neutral, and +2) or a proton at each O, or a hydride beside each metal atom, relaxed, undid that and relaxed again, and kept any form that was over 0.04 eV lower with no O–O or metal–metal bond. A wider search can still find lower ones. A sputtered or ALD film isn't made so, and its structure may differ.", "definitions": "The gap is from the highest filled level to the lowest empty one. The former is a localised tail state, so it isn't a Tauc gap. An edge's zero is the electrostatic potential within 0.5 Å of the O nuclei, less the free atom's, as a mean. It depends on the PAW datasets, so only changes between films in one method mean anything. Those aren't band offsets, since the zero moves with O's neighbours, as a core level does. The mass is the mean of three at the conduction band's minimum, with no carriers. The ions' part is harmonic and at fixed strain, and one soft mode can raise it greatly, so a film's is its cells' median. A metal atom is bonded to each O within 2.65 Å for In, 2.4 for Ga and 2.5 for Zn. The number of atoms that a state is spread over is the inverse of the sum of their shares' squares. Bragg strength is the mean of the three largest |⟨exp(ik·r)⟩|², and crystal-like atoms are counted by Steinhardt's q₆, each for the more ordered of the cations and the anions. A cell that passed 0.35 or 25% was dropped.", "known_errors": "In one cell of InGaZnO₄, Γ alone gave gaps within 0.05 eV (1.1%) of this mesh's in r²SCAN, TASK, HSE06, PBE0, DD-RSH-CAM and G₀W₀, and finer meshes raised r²SCAN's ε∞ by 0.4%. G₀W₀'s gap there, at Γ, was 21% wider from HSE06 than from r²SCAN. Before any ageing, eight cells of InGaZnO₄ that were three times as large had mean gaps at Γ 11 ± 4% narrower in r²SCAN and 7 ± 2% in HSE06 than eight of this size (with standard errors). So the gap isn't converged in size, probably since a larger cell holds a deeper tail state. In r²SCAN those cells were 1.3 ± 0.8% denser, and their mean bonds 0.1 to 0.2% longer. For ten cells drawn at random across the films, r²SCAN in VASP (at 600 eV, with its own PAW datasets) gave gaps at Γ 1.2 to 2.7% narrower than our DFT code's, and pressures of 0.8 to 1.1 GPa, which our DFT code's stiffnesses turn into 0.8 to 1.2% more volume. With harder datasets, at 750 eV and Γ alone, one of them had −0.6 GPa.", "lab_check": "Against measured films, r²SCAN's densities of InGaZnO₄, In₂O₃ and Ga₂O₃ were 2.3% off and the peaks of six bond lengths 0.9% (root mean squares), within our bars of 5 and 2%. Ten measured gaps, of eight compositions from In:Ga:Zn 1:0:1 to Ga₂O₃, were compared with the nearest of ours. On average HSE06's were 21% too narrow, which misses our bar of 15%, r²SCAN's 56%, TASK's 25% and those of G₀W₀ on r²SCAN 6%, while HISS's were 8% too wide, DD-PBE0's 9% and DD-RSH-CAM's 34%. A measured gap is an extrapolated onset, which leaves out the tail states that set these. HSE06's changes with composition were off by 18% of the measured changes (0.14 eV), within our bar of 50%. With no bar set, for InGaZnO₄ and Ga₂O₃ the root of DD-PBE0's ε∞ was 3 to 5% under the refractive index at 620 to 980 nm, and that ε∞ with the ions' part was 1 and 10% over the static permittivity. The masses and edges weren't checked.", "cell": 3, "structure_in_r²SCAN": {"cube's_side_Å": 13.1285, "positions_Å": ["In 7.759 10.781 3.259", "In 11.467 1.580 7.062", "In 9.366 6.930 4.349", "In 6.735 8.532 5.534", "In 0.731 4.419 9.845", "In 8.311 4.620 11.299", "In 3.670 3.012 4.890", "In 11.024 11.166 11.357", "In 8.813 8.019 10.996", "In 3.194 11.590 1.573", "In 5.588 9.906 0.515", "In 8.325 6.996 7.823", "In 11.149 8.655 8.568", "In 10.728 3.091 9.769", "In 4.329 4.617 10.512", "In 11.419 5.005 6.787", "In 6.053 6.669 12.329", "In 6.728 6.954 2.500", "In 8.513 1.389 11.810", "In 4.390 7.066 7.743", "In 10.058 6.500 0.801", "In 7.988 11.440 12.310", "In 0.027 1.186 10.316", "In 11.755 4.111 12.729", "Ga 10.691 5.992 9.721", "Ga 5.196 3.751 7.447", "Ga 1.695 5.791 6.460", "Ga 3.802 1.536 11.708", "Ga 3.641 7.535 4.311", "Ga 6.021 0.391 0.748", "Ga 4.215 5.177 2.061", "Ga 2.078 8.624 1.577", "Ga 5.998 0.327 3.942", "Ga 11.544 0.296 0.076", "Ga 1.479 7.377 9.169", "Ga 4.197 0.365 6.641", "Ga 6.979 4.803 5.383", "Ga 8.847 1.894 4.544", "Ga 8.256 3.431 7.379", "Ga 2.107 3.941 13.058", "Ga 2.357 12.125 11.436", "Ga 0.593 3.229 4.966", "Ga 12.643 7.693 11.906", "Ga 5.710 11.356 7.673", "Ga 12.784 7.322 4.543", "Ga 1.082 12.312 6.561", "Ga 8.319 10.315 7.904", "Ga 4.451 10.734 4.667", "Zn 2.496 6.710 12.198", "Zn 10.295 9.556 5.350", "Zn 12.123 8.540 2.340", "Zn 9.359 2.836 1.249", "Zn 0.499 6.013 1.314", "Zn 0.299 9.392 6.793", "Zn 1.196 10.278 3.975", "Zn 13.001 2.593 2.041", "Zn 9.053 12.471 5.713", "Zn 5.543 12.110 10.487", "Zn 8.415 12.638 9.384", "Zn 0.021 10.692 0.350", "Zn 1.802 0.194 3.793", "Zn 2.305 2.093 7.912", "Zn 9.826 10.005 0.817", "Zn 5.904 1.552 9.303", "Zn 1.491 0.724 0.352", "Zn 2.900 10.259 8.598", "Zn 11.331 11.641 7.786", "Zn 5.999 9.483 10.049", "Zn 0.290 10.095 10.002", "Zn 3.910 1.930 1.870", "Zn 6.181 3.562 0.118", "Zn 10.832 4.186 3.387", "O 10.562 6.702 7.859", "O 4.162 6.546 11.382", "O 6.744 7.954 10.762", "O 10.379 1.698 12.996", "O 5.731 1.216 2.366", "O 8.771 6.135 9.739", "O 2.636 0.419 2.072", "O 7.681 5.178 7.091", "O 2.397 0.346 7.095", "O 8.476 6.496 12.496", "O 13.077 6.206 5.984", "O 8.068 3.190 12.997", "O 10.042 3.382 7.685", "O 7.006 10.450 6.601", "O 2.303 7.793 3.152", "O 6.122 7.996 0.780", "O 3.047 8.238 8.783", "O 6.293 7.734 7.445", "O 7.713 0.130 0.170", "O 4.087 12.805 11.519", "O 2.838 5.376 0.829", "O 10.811 8.463 1.006", "O 12.335 12.868 11.590", "O 1.261 7.597 0.260", "O 1.958 10.877 10.239", "O 12.894 1.000 1.128", "O 4.726 10.614 9.103", "O 10.422 5.253 4.944", "O 0.605 8.812 5.043", "O 5.315 1.826 12.910", "O 0.447 4.044 0.733", "O 2.025 4.260 5.565", "O 3.023 10.943 3.552", "O 12.042 6.287 12.963", "O 10.605 4.446 1.312", "O 7.910 3.176 5.496", "O 3.491 9.611 0.889", "O 6.215 4.687 11.490", "O 5.831 5.214 1.105", "O 4.691 8.925 4.992", "O 5.478 0.082 7.971", "O 9.375 12.538 11.101", "O 0.564 9.779 2.029", "O 6.978 0.412 10.421", "O 0.831 12.049 4.750", "O 1.671 11.812 0.041", "O 0.171 8.554 8.638", "O 12.599 3.090 11.141", "O 4.381 11.560 6.304", "O 11.601 10.630 9.456", "O 4.365 2.492 10.227", "O 1.635 5.723 8.329", "O 5.184 11.887 1.015", "O 5.239 4.315 5.682", "O 12.519 3.204 6.348", "O 9.630 2.625 3.105", "O 2.821 2.278 0.119", "O 7.187 11.046 9.183", "O 8.823 8.187 6.023", "O 12.746 6.723 2.816", "O 11.101 8.216 4.185", "O 6.161 10.631 11.755", "O 10.441 4.730 11.186", "O 1.808 1.948 4.479", "O 8.010 10.581 1.199", "O 11.440 9.864 6.856", "O 0.857 6.821 10.825", "O 9.373 9.854 11.900", "O 11.967 4.809 8.973", "O 3.891 3.561 2.878", "O 8.788 6.521 2.404", "O 7.768 0.376 4.423", "O 6.668 2.877 8.128", "O 9.956 1.051 5.776", "O 0.941 2.542 8.973", "O 1.826 0.801 11.343", "O 3.151 6.856 6.019", "O 4.589 5.123 8.504", "O 9.009 8.876 8.817", "O 7.233 8.813 3.531", "O 2.291 4.423 11.279", "O 8.725 2.772 10.256", "O 9.342 10.997 4.539", "O 11.083 7.628 10.563", "O 11.228 11.549 0.431", "O 5.891 11.583 3.812", "O 7.233 6.365 4.561", "O 12.568 12.923 7.149", "O 9.325 11.913 7.698", "O 11.382 1.250 9.140", "O 4.617 1.007 4.938", "O 12.711 9.574 11.866", "O 1.500 10.736 7.382", "O 4.747 6.469 3.264", "O 3.944 2.434 7.083", "O 12.691 3.607 3.513"], "greatest_shear_stress_from_being_held_cubic_GPa": 1.6}, "network_in_r²SCAN": {"percent_of_atoms_by_their_number_of_bonds": {"In": {"4": 8, "5": 38, "6": 54}, "Ga": {"4": 79, "5": 21}, "Zn": {"3": 12, "4": 71, "5": 17}, "O": {"2": 1, "3": 56, "4": 42, "5": 1}}, "bonds'_quartiles_Å": {"In–O": [2.1, 2.15, 2.212], "Ga–O": [1.838, 1.857, 1.885], "Zn–O": [1.923, 1.99, 2.061]}, "percent_of_linked_polyhedra_that_share": {"a corner": 78, "an edge": 22, "a face": 0}, "radius_of_a_cell's_widest_void_to_the_nuclei_Å": 3.0, "Bragg_strength": 0.18, "percent_of_crystal-like_atoms": 4, "mean_Bader_charges_e": {"In": 1.95, "Ga": 1.94, "Zn": 1.31, "O": -1.3}}, "edge_states_in_HSE06": {"highest_filled": {"atoms_that_it_is_spread_over": 6, "percent_on": {"In": 1, "Ga": 3, "Zn": 8, "O": 89}}, "lowest_empty": {"atoms_that_it_is_spread_over": 148, "percent_on": {"In": 22, "Ga": 12, "Zn": 15, "O": 51}}}, "warnings_on_these_values": ["permittivities: soft_polar_mode"], "values": {"gap, in eV": {"r²SCAN": 1.5, "TASK": 2.51, "HSE06": 2.61, "HISS": 3.56, "DD-PBE0": 3.72, "DD-RSH-CAM": 4.51, "G₀W₀ on r²SCAN": 3.12}, "valence edge against a reference at the O atoms, in eV": {"r²SCAN": -10.21, "TASK": -10.72, "HSE06": -11.03, "HISS": -12.08, "DD-PBE0": -11.76, "DD-RSH-CAM": -12.58}, "conduction edge against a reference at the O atoms, in eV": {"r²SCAN": -8.71, "TASK": -8.22, "HSE06": -8.42, "HISS": -8.53, "DD-PBE0": -8.03, "DD-RSH-CAM": -8.06}, "electron's effective mass, in m₀": {"r²SCAN": 0.254, "TASK": 0.312, "HSE06": 0.278}, "optical permittivity ε∞": {"r²SCAN": 3.82, "DD-PBE0": 3.41}, "ions' part of the static permittivity": {"r²SCAN": 7.8}, "density, in g/cm³": {"r²SCAN": 5.53}, "mean In–O bond, in Å": {"r²SCAN": 2.169}, "mean Ga–O bond, in Å": {"r²SCAN": 1.877}, "mean Zn–O bond, in Å": {"r²SCAN": 2.004}, "mean number of bonds of In": {"r²SCAN": 5.46}, "mean number of bonds of Ga": {"r²SCAN": 4.21}, "mean number of bonds of Zn": {"r²SCAN": 4.04}, "mean number of bonds of O": {"r²SCAN": 3.43}}, "ageing_in_r²SCAN": {"trials": 360, "of_which_lowered_the_cell": 0, "lower_forms_taken": 0, "each_cell's_fall_in_energy_eV": [0.0], "like_trials_afterwards_at_random_sites": 24, "falls_of_over_0.04_eV_in_those": []}, "note_on_the_runs": "A run of the ageing, or of its test, holds dozens to hundreds of relaxations, of which only the longest gives the steps and atoms below. A figure in a warning there is one run's.", "run_times": ["anneals by molecular dynamics, and relaxations with a learned potential, and not DFT, 7 runs (168 atoms): 155 to 1,146 s each on one shared H100.", "r²SCAN relaxation of the atoms and the volume, in our DFT code (168 atoms): 9 s on one H200.", "r²SCAN relaxations that age the cell, in our DFT code, 2 runs (167 to 169 atoms): 117 to 1,210 s each on one H200.", "permittivities by perturbation theory, in r²SCAN and then DD-PBE0, in our DFT code (168 atoms): 197 s on one H200.", "single points in r²SCAN, TASK, HSE06, HISS, DD-PBE0, DD-RSH-CAM, with the search for lower states, in our DFT code (168 atoms): 193 s on one H200.", "G₀W₀ on r²SCAN, in our DFT code (168 atoms): 41 s on one H200.", "effective masses by perturbation theory, in r²SCAN, TASK and HSE06, in our DFT code (168 atoms): 27 s on one H200.", "r²SCAN relaxations that test the cell's ageing, in our DFT code (167 atoms): 106 s on one H200."]}